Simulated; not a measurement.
{"formula": "RbCu2VS4", "space_group": "Ama2", "property": "point defect", "of": {"defect": "interstitial S"}, "method": {"name": "HSE06 supercell at one k-point, with the atoms held where r²SCAN left them after a search in PBEsol, and corrected for its size", "program": "VASP 6.6.1, with our DFT code for the band gap and the permittivities, and pydefect 0.10.1 for the correction"}, "notes": ["Charges from +2 to −2 were calculated, in a supercell of 64 atoms whose images lie 12.1 Å apart. There, at one mean-value k-point, away from Γ, VASP relaxed 17 defect structures with PBEsol, and then, with r²SCAN, the best at each charge that the defect held. A relaxation stops, often at its first step in the second functional, once it is predicted to gain under 4 meV more in the first or 8 meV in the second, and that gain is counted. One that runs out of steps may have up to 50 meV left. The size correction (after Kumagai and Oba) uses a static permittivity of 7.5 to 8.7 by axis.", "Each charge's spin was chosen at a k-point that splits degenerate levels, and in PBEsol unless another came close there, so a higher one may be the true one. Only its likeliest places were calculated, so a lower one may have been missed. Only the nearest neighbours are listed, so longer bonds may be left out.", "The remaining notes are on the crystal's structure and ground state.", "r²SCAN puts Cu's and Ag's filled d levels too high, so such a compound's gap is typically 0.6 to 1.1 eV too narrow, and can close."], "caution": "Some of these results are doubtful; see the notes after them.", "values": {"host_band_gap_eV": 2.15, "stable_charges": [0, -1], "transition_levels": [{"charges": "0/-1", "above_valence_band_eV": 1.83, "below_conduction_band_eV": 0.31}]}, "structure": {"cell": {"a": 7.404, "b": 18.397, "c": 5.391}, "sites": [["Rb", "4b", 0.25, 0.1826, 0], ["Cu", "4a", 0, 0, 0.2629], ["Cu", "4b", 0.25, 0.396, 0.2464], ["V", "4b", 0.25, 0.3934, 0.7468], ["S", "4b", 0.25, 0.2991, 0.5096], ["S", "4b", 0.25, 0.4927, 0.5137], ["S", "8c", 0.0095, 0.3942, 0.9814]], "relaxed_in": "r²SCAN", "starting_structure": "a measured one from the Crystallography Open Database"}, "ground_state": {"method": "r²SCAN", "program": "our DFT code", "energy_above_hull_meV_per_atom": 0, "magnetic_order": "none"}, "notes_on_the_results": {"notes": ["VASP then ran HSE06 on four of the defect's structures and on the perfect cell, with the atoms held. Those are the states that were stable in r²SCAN or might become so, and the hybrid hasn't tested any other charge. The valence-band top is the perfect cell's highest level, moved by r²SCAN's step from its k-point to the true top, and the gap of 2.1 eV is HSE06's by our DFT code.", "As the Fermi level rises through the gap, the defect's charge goes from 0 to −1. (0/−1) lies 1.83 eV above the valence-band top and 0.31 eV below the conduction-band bottom. No positive state was found to be stable in the gap (though the crossing (+1/0) lies only 0.20 eV inside the valence band).", "Counting from the valence-band top, the study from r²SCAN's energies, in the same gap, has (+1/0) at 0.05 eV; (0/−1) at 2.11 eV.", "At a charge of −1, with one unpaired electron and 84% of the atoms' spin on one V, it has 1 S at 2.06 Å. At a charge of 0, it has 1 S at 2.06 Å and 1 V at 2.28 Å.", "At a charge of −1, HSE06 leaves a force of 0.7 eV/Å, net of any in the perfect cell, on an atom, so that state might gain up to some tenths of an eV by relaxing."], "on_the_method": {"known_error": "This sort of defect wasn't checked systematically, but donors' levels deeper than 0.1 eV were 0.3 eV from measured ones on average, and anion vacancies' 0.5 eV."}}, "run_times": {"this_property": ["Our DFT code, r²SCAN single point (16 atoms, 36 k-points): 36 s on 4 vCPUs (Intel Xeon Platinum 8259CL).", "Our DFT code, HSE06 single point with band energies (16 atoms, 48 k-points, bands at 1 k-point): 4.1 min on 16 vCPUs (AMD EPYC).", "Our DFT code, r²SCAN single point with band energies (16 atoms, 48 k-points, bands at 4 k-points): 18 s on 4 vCPUs (AMD EPYC).", "Our DFT code, r²SCAN DFPT Γ-point phonons, permittivity and Born charges with their ground state (16 atoms, 72 k-points, further k-points of its own for the field's response): 4.0 min on 4 vCPUs (AMD EPYC 9R45).", "pydefect, finite-size charge corrections, 19 runs: 2 to 3 s each on 4 vCPUs, summing to 45 s.", "Its runs, timed or not, include those on the perfect crystal, and the semilocal search for the defect's structures."]}}